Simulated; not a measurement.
{"formula": "La2IrGa7", "space_group": "P-4m2", "property": "electric field gradients and quadrupole couplings", "method": {"name": "r²SCAN", "program": "dft", "known_error": "These runs use's own PAW data, which differ from the ground state's."}, "notes": ["The gradients are for atoms at rest. Vzz is the tensor's principal value of largest size. A coupling is the size of eQVzz/h, for the isotope's tabulated quadrupole moment Q (Stone, IAEA, INDC(NDS)-0833, 2021). A site's number counts its element's sites in the structure's order.", "Spin–orbit coupling is left out, which can move the gradients at and beside Ir. In our tests it moved some heavy elements' by next to nothing, and Bi's in Bi₂Se₃ by over half."], "caution": "Some of these results are doubtful; see the notes after them.", "values": {"sites": {"La": {"Vzz_1e21_V_per_m2": -3.35, "asymmetry": 0.05, "isotope": "139La", "quadrupole_coupling_size_MHz": 16.7, "highest_NQR_line_MHz": 3.57}, "Ir": {"Vzz_1e21_V_per_m2": -15.1, "asymmetry": 0.0, "Vzz_axis": "along c", "isotope": "191Ir", "quadrupole_coupling_size_MHz": 298, "highest_NQR_line_MHz": 149}, "Ga1": {"Vzz_1e21_V_per_m2": -4.23, "asymmetry": 0.0, "isotope": "69Ga", "quadrupole_coupling_size_MHz": 17.5, "highest_NQR_line_MHz": 8.74}, "Ga2": {"Vzz_1e21_V_per_m2": -6.01, "asymmetry": 0.0, "isotope": "69Ga", "quadrupole_coupling_size_MHz": 24.8, "highest_NQR_line_MHz": 12.4}, "Ga3": {"Vzz_1e21_V_per_m2": -6.08, "asymmetry": 0.0, "isotope": "69Ga", "quadrupole_coupling_size_MHz": 25.2, "highest_NQR_line_MHz": 12.6}, "Ga4": {"Vzz_1e21_V_per_m2": -0.89, "asymmetry": 0.38, "isotope": "69Ga", "quadrupole_coupling_size_MHz": 3.68, "highest_NQR_line_MHz": 1.89}, "Ga5": {"Vzz_1e21_V_per_m2": -6.68, "asymmetry": 0.18, "isotope": "69Ga", "quadrupole_coupling_size_MHz": 27.6, "highest_NQR_line_MHz": 13.9}}}, "structure": {"cell": {"a": 4.307, "c": 10.635}, "sites": [["La", "2g", 0, 0.5, 0.2448], ["Ir", "1a", 0, 0, 0], ["Ga", "1b", 0.5, 0.5, 0], ["Ga", "1c", 0.5, 0.5, 0.5], ["Ga", "1d", 0, 0, 0.5], ["Ga", "2g", 0, 0.5, 0.6367], ["Ga", "2g", 0, 0.5, 0.8746]], "relaxed_in": "r²SCAN", "starting_structure": "a calculated one from the Alexandria database"}, "ground_state": {"method": "r²SCAN", "program": "dft", "energy_above_hull_meV_per_atom": 85, "magnetic_order": "none"}, "notes_on_the_results": {"notes": ["By Löwdin's projections in the DFT code, Ir's d orbitals hold 8.13 electrons, and dxy + dx²−y² − (dxz + dyz)/2 − dz² is +0.07, with z along the axis of Vzz. These counts move charge from anions to cations, so they compare only between sites with like neighbours, and to about 0.03 electron. A positive imbalance makes Vzz more positive, but uneven p orbitals, which aren't counted, often outweigh it.", "The gradient at Ir is less sure than the known error says.", "At La, Ga1, Ga2, Ga3, Ga4 and Ga5, a coarser mesh of k-points may change the gradient by up to a quarter, or by 0.04 × 10²¹ V/m² where it is small."]}, "run_times": {"this_property": ["r²SCAN single point with electric field gradients (10 atoms, 1,960 k-points): 2.0 min on 4 vCPUs (Intel Xeon).", "r²SCAN single point with electric field gradients on a coarser k-mesh as a check (10 atoms, 968 k-points): 50 s on 4 vCPUs (Intel Xeon).", "r²SCAN single point (10 atoms, 432 k-points): 62 s on 4 vCPUs (Intel Xeon).", "Together these used 15 vCPU-minutes."]}}